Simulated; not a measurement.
{"formula": "CrNb3(PO4)6", "space_group": "R3", "property": "phonon spectrum", "method": {"name": "harmonic phonons by finite displacements in r²SCAN+U", "program": "The DFT code for the forces and phonopy 4.13 for the interpolation, with our own scripts for the force constants and sums", "known_error": "In our tests of r²SCAN on magnetic insulators, mostly with a U, the highest optical frequency at Γ, without any longitudinal shift, was typically 1% from the measured one and at worst 35% (17 crystals), and the entropy, which lacks the spins' part, up to 22% too low (4)."}, "notes": ["The force constants are from frozen waves at 4 distinct wavevectors, on a superlattice that is at least 17 Å across.", "The LO–TO splitting is from Born charges and ε∞ found by perturbation theory with PBEsol+U, on the crystal as relaxed in PBEsol+U, with a U of 2.8 eV on Cr, so the longitudinal modes and the highest frequency are less sure than the rest.", "The optical frequencies at Γ are without the shift of the longitudinal modes.", "The sums over the modes are given whether or not the crystal survives to each temperature, and leave out anharmonicity, thermal expansion and the spins' part.", "An instability between the calculated wavevectors could be missed, as could a weak one to a uniform strain.", "The Debye temperature is that of a Debye spectrum with the same mean frequency, and can lie far from the usual one, which rests on the sound waves.", "The dispersion's lines are in the reciprocal axes of the conventional cell, and run from Γ up to the wave that doubles the primitive cell. A point with * is interpolated, which is least sure for the lowest branches, and can make a real mode imaginary. At ζ = 0 the longitudinal modes have their shift for that direction. Only the lowest and the highest modes are listed, and … stands for the rest.", "Wavevectors q are in the reciprocal axes of the conventional cell.", "The remaining notes are on the crystal's structure and ground state.", "In our tests on oxides, the gap in r²SCAN with a U missed measured ones by 0.5 eV on average, and was about as often too wide as too narrow.", "r²SCAN+U can choose the wrong magnetic order, or give one to a crystal that really has none."], "caution": "The crystal's structure or ground state is in some doubt; see the notes after the results.", "structure": {"cell": {"a": 8.615, "c": 22.204}, "sites": [["Cr", "3a", 0, 0, 0.0013], ["Nb", "3a", 0, 0, 0.2176], ["Nb", "3a", 0, 0, 0.4991], ["Nb", "3a", 0, 0, 0.715], ["P", "9b", 0.0042, 0.2789, 0.1051], ["P", "9b", 0.0084, 0.7183, 0.6083], ["O", "9b", 0.0159, 0.824, 0.5513], ["O", "9b", 0.048, 0.2106, 0.7622], ["O", "9b", 0.013, 0.8199, 0.2661], ["O", "9b", 0.0558, 0.2088, 0.0518], ["O", "9b", 0.1535, 0.4739, 0.1165], ["O", "9b", 0.1609, 0.4731, 0.83], ["O", "9b", 0.1736, 0.709, 0.3286], ["O", "9b", 0.1812, 0.7209, 0.6161]], "relaxed_in": "r²SCAN+U (U = 1 eV on Cr)", "starting_structure": "a calculated one from the Materials Project"}, "values": {"has_imaginary_modes": false, "highest_frequency_cm-1": 1296, "optical_frequencies_at_gamma_cm-1": [53, 53, 85, 118, 118, 130, 136, 136, 146, 150, 150, 155, 163, 163, 168, 176, 188, 188, 195, 209, 209, 218, 232, 232, 262, 262, 264, 273, 273, 279, 282, 303, 303, 308, 308, 314, 315, 315, 317, 336, 336, 353, 370, 370, 373, 376, 376, 410, 410, 420, 422, 422, 438, 445, 445, 449, 457, 540, 540, 554, 558, 558, 564, 576, 576, 583, 597, 597, 602, 628, 634, 634, 661, 661, 669, 913, 913, 920, 920, 926, 941, 950, 950, 958, 958, 1058, 1058, 1061, 1065, 1065, 1112, 1161, 1161, 1168, 1179, 1179, 1201, 1207, 1294], "highest_longitudinal_frequency_at_gamma_cm-1": 1296, "frequencies_at_zone_boundary_cm-1": {"q = (1/2, 0, 1/2)": [42, 46, 66, 70, 77, 95, 99, 110, 117, 119, 127, 129, 144, 147, 160, 172, 177, 180, 192, 195, 206, 211, 217, 222, 225, 231, 238, 243, 246, 254, 257, 262, 271, 272, 277, 291, 302, 310, 320, 322, 332, 338, 344, 354, 357, 363, 367, 376, 397, 400, 409, 412, 423, 429, 431, 435, 440, 444, 449, 454, 545, 550, 558, 561, 568, 572, 576, 580, 586, 590, 593, 598, 641, 643, 644, 646, 657, 663, 913, 915, 919, 924, 939, 945, 948, 955, 959, 1040, 1053, 1058, 1066, 1068, 1088, 1126, 1149, 1156, 1169, 1170, 1212, 1219, 1244, 1293], "q = (0, 1/2, 1)": [66, 68, 73, 79, 84, 85, 101, 105, 111, 114, 116, 123, 124, 130, 140, 155, 158, 163, 173, 192, 199, 212, 217, 225, 233, 240, 242, 258, 264, 264, 268, 274, 280, 289, 291, 299, 306, 309, 314, 320, 327, 333, 345, 352, 353, 358, 371, 374, 391, 396, 398, 404, 417, 425, 431, 436, 440, 443, 449, 454, 542, 550, 555, 561, 569, 570, 574, 579, 583, 593, 595, 600, 634, 638, 650, 654, 658, 661, 913, 913, 916, 923, 940, 947, 952, 954, 958, 1037, 1058, 1063, 1064, 1068, 1083, 1125, 1143, 1156, 1164, 1173, 1218, 1227, 1230, 1294], "q = (0, 0, 3/2)": [68, 76, 77, 77, 89, 89, 104, 104, 115, 115, 120, 137, 148, 148, 159, 159, 162, 179, 190, 202, 202, 208, 217, 217, 222, 228, 241, 241, 251, 251, 263, 263, 277, 277, 284, 296, 314, 314, 315, 318, 322, 322, 338, 338, 358, 358, 392, 394, 394, 397, 397, 415, 427, 427, 431, 437, 437, 440, 459, 461, 554, 554, 554, 561, 561, 565, 582, 582, 587, 587, 591, 594, 646, 646, 652, 652, 653, 656, 914, 914, 918, 918, 939, 950, 950, 958, 958, 1020, 1056, 1056, 1067, 1067, 1092, 1126, 1161, 1161, 1177, 1179, 1179, 1223, 1245, 1295]}, "dispersion_cm-1": {"(ζ, 0, 0)": {"ζ = 0": [0, 0, 0, 53, 53, 85, 117, 118, 130, 136, 136, 146, 150, 150, 155, 163, 164, 168, 176, "…", 1179, 1201, 1207, 1240, 1294], "ζ = 3/4*": [52, 63, 69, 73, 80, 87, 99, 105, 121, 125, 127, 131, 139, 148, 151, "…", 1175, 1207, 1220, 1241, 1294], "ζ = 3/2": [66, 68, 73, 79, 84, 85, 101, 105, 111, 114, 116, 123, 124, 130, 140, "…", 1173, 1218, 1227, 1230, 1294]}, "(ζ, ζ, 0)": {"ζ = 0": [0, 0, 0, 53, 53, 85, 117, 118, 130, 136, 136, 146, 150, 150, 155, 163, 164, 168, 176, "…", 1179, 1201, 1207, 1240, 1294], "ζ = 1/3*": [47, 53, 72, 75, 81, 83, 92, 103, 109, 121, 125, 131, 135, 146, 156, "…", 1170, 1217, 1224, 1237, 1293], "ζ = 1/2": [66, 68, 73, 79, 84, 85, 101, 105, 111, 114, 116, 123, 124, 130, 140, "…", 1173, 1218, 1227, 1230, 1294]}, "(0, 0, ζ)": {"ζ = 0": [0, 0, 0, 53, 53, 85, 117, 117, 131, 136, 136, 146, 150, 150, 156, 163, 163, 172, 176, 188, 188, 195, 209, 209, "…", 1179, 1179, 1198, 1201, 1241, 1296], "ζ = 3/4*": [40, 44, 47, 71, 74, 83, 106, 110, 130, 135, 136, 139, 140, 147, 153, "…", 1180, 1185, 1214, 1244, 1296], "ζ = 3/2": [68, 76, 77, 77, 89, 89, 104, 104, 115, 115, 120, 137, 148, 148, 159, 159, 162, 179, 190, 202, 202, 208, "…", 1177, 1179, 1179, 1223, 1245, 1295]}}, "density_of_states": {"bin_width_cm-1": 100, "percent_of_modes": [7, 13, 15, 13, 10, 12, 6, 0, 0, 9, 6, 5, 4]}, "mean_frequency_cm-1": 509, "mean_frequency_by_element_cm-1": {"Cr": 317, "Nb": 272, "P": 647, "O": 511}, "debye_temperature_of_the_mean_frequency_K": 976, "widest_gap_cm-1": 241, "branch_groups": [{"branches": 60, "range_cm-1": [0, 461], "kinetic_energy_percent": {"O": 74, "Nb": 13}}, {"branches": 12, "range_cm-1": [540, 603], "kinetic_energy_percent": {"O": 53, "P": 40}}, {"branches": 6, "range_cm-1": [628, 669], "kinetic_energy_percent": {"O": 59, "P": 34}}, {"branches": 4, "range_cm-1": [910, 926], "kinetic_energy_percent": {"O": 67, "P": 33}}, {"branches": 5, "range_cm-1": [939, 959], "kinetic_energy_percent": {"O": 67, "P": 33}}, {"branches": 1, "range_cm-1": [1019, 1040], "kinetic_energy_percent": {"O": 78, "P": 21}}, {"branches": 4, "range_cm-1": [1053, 1070], "kinetic_energy_percent": {"O": 90}}, {"branches": 1, "range_cm-1": [1083, 1096], "kinetic_energy_percent": {"O": 95}}, {"branches": 1, "range_cm-1": [1112, 1131], "kinetic_energy_percent": {"O": 88, "P": 12}}, {"branches": 7, "range_cm-1": [1139, 1245], "kinetic_energy_percent": {"O": 69, "P": 31}}, {"branches": 1, "range_cm-1": [1293, 1296], "kinetic_energy_percent": {"O": 63, "P": 37}}], "zero_point_energy_meV_per_atom": 94.6, "vibrational_free_energy_meV_per_atom": {"50 K": 94, "100 K": 93, "200 K": 86, "298 K": 73, "600 K": 1, "1000 K": -144}, "vibrational_entropy_J_per_K_mol_atoms": {"50 K": 1.1, "100 K": 3.9, "200 K": 10.1, "298 K": 15.7, "600 K": 28.9, "1000 K": 40.4}, "isochoric_heat_capacity_J_per_K_mol_atoms": {"50 K": 2.3, "100 K": 6.1, "200 K": 12.2, "298 K": 15.9, "600 K": 21.3, "1000 K": 23.4}, "isochoric_specific_heat_at_298_K_J_per_g_K": 0.601, "mean_on_site_force_constant_N_per_m": {"Cr": 375, "Nb": 570, "P": 991, "O": 363}, "rms_displacement_along_one_axis_at_298_K_Å": {"Cr": 0.068, "Nb": 0.064, "P": 0.072, "O": 0.112}, "rms_displacement_along_one_axis_at_0_K_Å": {"Cr": 0.038, "Nb": 0.032, "P": 0.039, "O": 0.062}, "rms_displacement_by_axis_at_298_K_Å": {"Cr": {"c": 0.072, "perpendicular to c": 0.067}, "Nb": {"c": 0.066, "perpendicular to c": 0.062}, "P": {"c": 0.076, "perpendicular to c": 0.069}, "O": {"c": 0.114, "perpendicular to c": 0.11}}}, "ground_state": {"method": "r²SCAN+U", "program": "dft", "energy_above_hull_meV_per_atom": 0, "magnetic_order": "ferromagnetic", "kind_of_order_is_decided_in_this_method": false}, "notes_on_the_results": {"notes": ["The zone's boundary is listed only where a wave doubles the cell. The softest mode there has 75% of its kinetic energy on O and 16% on P. O moves furthest.", "The forces are those of its calculated ferromagnetic order at 0 K.", "The remaining notes are on the crystal's structure and ground state.", "The magnetic order is undecided, since the lowest states are too close to rank with confidence. The spins lie 8.6 Å or more apart and hardly couple, so they would be paramagnetic at all but the lowest temperatures."]}, "run_times": {"this_property": ["r²SCAN+U single point, 307 runs (spin-polarised): from 31 s (34 atoms, 4×4×4 k-mesh) to 5.3 min (68 atoms, 32 k-points) on 16 vCPUs, summing to 13 h.", "PBEsol+U single point (34 atoms, 25 k-points, spin-polarised): 39 s on 4 vCPUs (Intel Xeon).", "PBEsol+U single point (34 atoms, 98 k-points, spin-polarised): 28 s on 16 vCPUs (Intel Xeon).", "PBEsol+U relaxation (34 atoms, 25 k-points, spin-polarised, 7 steps): 35 s on 16 vCPUs (Intel Xeon).", "PBEsol+U single point with band energies, 3 runs (34 atoms, 98 k-points, spin-polarised): from 50 s (bands at 7 k-points) to 89 s (bands at 44 k-points) on 16 vCPUs (Intel Xeon), summing to 3.7 min.", "PBEsol+U DFPT permittivity and Born charges with their ground state (34 atoms, 50 k-points, further k-points of its own for the field's response, spin-polarised): 44 s on 16 vCPUs (AMD EPYC).", "phonopy, phonon spectrum and thermal properties from given force constants (34 atoms): 48 s on 4 vCPUs (Intel Xeon).", "phonopy, phonon density of states from given force constants (34 atoms): 19 s on 4 vCPUs (Intel Xeon).", "phonopy, phonon dispersion from given force constants (34 atoms): 2 s on 4 vCPUs (Intel Xeon).", "Together these used 204 vCPU-hours."]}}